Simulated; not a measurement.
{"formula": "Sr2Bi2O2Se3", "space_group": "C2/m", "property": "point defect", "of": {"defect": "La on Sr's site"}, "method": {"name": "r²SCAN supercell at one k-point, searched from several starting structures in PBEsol, corrected for its size, and set against HSE06's band edges", "program": "VASP 6.6.1, with our DFT code for the band edges and the permittivity, and pydefect 0.10.1 for the correction", "known_error": "Twenty donors' levels were 0.15 eV from measured ones on average, but the seven deeper than 0.1 eV were 0.4 off and the worst 1.4; formation energies were 0.5 eV off for Schottky and Frenkel pairs, nearly all in halides, and a like calculation of neutral oxygen vacancies was 0.8 eV off."}, "notes": ["Charges from +1 to −1 were calculated, in a supercell of 54 atoms whose images lie 10.2 Å apart. There, at one mean-value k-point, away from Γ, VASP relaxed eleven defect structures with PBEsol, and then, with r²SCAN, the best at each charge that the defect held. A relaxation stops, often at its first step in the second functional, once it is predicted to gain under 4 meV more in the first or 8 meV in the second, and that gain is counted. One that runs out of steps may have up to 50 meV left. The size correction (after Kumagai and Oba) uses a static permittivity of 12 to 83 by axis.", "This La has its usual valence at a charge of +1, so at −1 the last electrons may be trapped on the host's atoms beside it. Only the nearest neighbours are listed, so longer bonds may be left out.", "The remaining notes are on the crystal's structure and ground state.", "Without spin–orbit coupling, the gap in r²SCAN of a compound of Pb, Bi or Po can be far wider than the real one, as it is in PbTe and Bi₂Te₃.", "With spin–orbit coupling a gap in r²SCAN is usually too narrow, so it needn't be nearer the real one than the gap without."], "values": {"host_band_gap_eV": 1.69, "stable_charges": [1, -1], "transition_levels": [{"charges": "+1/-1", "above_valence_band_eV": 1.52, "below_conduction_band_eV": 0.17}], "formation_energy_with_fermi_level_at_valence_band_top_eV": {"+1": -0.61, "0": 1.06, "-1": 2.44}, "formation_energy_with_fermi_level_in_mid_gap_eV": 0.24, "growth_for_these_energies": {"favours_the_defect": "most", "chemical_potentials_from_elements_at_0_K_eV": {"La": -5.63, "Sr": -4.02}, "in_equilibrium_with": ["elemental Bi", "solid La₂O₂Se from the Materials Project", "solid LaBiOSe₂ from the Materials Project"]}, "capture_of_a_carrier": {"charge_before": -1, "captures": "hole", "zero_phonon_line_eV": 1.38, "relaxation_energy_eV": 0.88, "mean_phonon_energy_meV": 14, "huang_rhys_factor": 63.1, "classical_barrier_to_nonradiative_capture_eV": 0.07, "emission_peak_if_radiative_eV": null, "emission_width_at_300_K_eV": null}}, "structure": {"cell": {"a": 13.566, "b": 4.101, "c": 9.581, "beta": 123.17}, "sites": [["Sr", "4i", 0.1069, 0, 0.3977], ["Bi", "4i", 0.3086, 0, 0.8624], ["O", "4i", 0.3126, 0, 0.6479], ["Se", "2a", 0, 0, 0], ["Se", "4i", 0.3714, 0, 0.2858]], "relaxed_in": "r²SCAN", "starting_structure": "a measured one from the Crystallography Open Database"}, "ground_state": {"method": "r²SCAN", "program": "our DFT code", "energy_above_hull_meV_per_atom": 0, "magnetic_order": "none"}, "notes_on_the_results": {"notes": ["Aligned by the mean electrostatic potential, HSE06's valence-band top lies 0.18 eV below r²SCAN's, and its conduction-band bottom 0.03 eV above r²SCAN's, whose gap is 1.48 eV with the supercell's settings. These values leave out spin–orbit coupling, which narrows the ground state's gap by 0.45 eV. Unless it is said below, a deep level stays put while those edges move, so its depth changes by that edge's shift.", "The level (+1/−1) takes more than one electron at once (negative U), and there the charge 0 lies 0.15 eV higher.", "At a charge of +1, it has 3 O at 2.32 to 2.35 Å and 3 Se at 3.25 to 3.45 Å, where Sr had 3 O at 2.48 Å and 3 Se at 3.25 to 3.44 Å. At a charge of −1, it has 3 O at 2.30 to 2.36 Å and 4 Se at 3.27 to 3.47 Å, where Sr had 3 O at 2.48 Å and 3 Se at 3.25 to 3.44 Å, and one Se atom has moved 0.7 Å off its site.", "At a charge of −1 the defect can capture a hole from the valence-band top, which frees 1.38 eV. The atoms then move, by 15.3 amu^½ Å in mass-weighted distance, and give 0.88 eV to phonons, so the emission peaks at 0.49 eV. Of that relaxation, 0.14 eV is the correction for the cell's size, mostly for the ions' polarisation beyond it. The motion and its forces are only those within the cell. By the forces that set off that motion, the phonons' mean energy is 14 meV, and so the Huang–Rhys factor is 63. That makes the band 0.26 eV wide at half its height in the cold, and 0.51 eV at 300 K. The two states' parabolas cross 0.07 eV up, which is the classical barrier to capture without light. Any error in HSE06's gap passes into these energies. This capture is at the level (0/−1), 1.38 eV above the valence-band top and 0.31 eV below the conduction-band bottom. That isn't among the levels above, since the state at a charge of 0 misses being stable by 0.15 eV where it comes nearest. In that state, with one unpaired electron and 61% of the atoms' spin on six Bi, it has 3 O at 2.32 to 2.35 Å and 3 Se at 3.25 to 3.48 Å, where Sr had 3 O at 2.48 Å and 3 Se at 3.25 to 3.44 Å. Stiff modes rule the phonons' mean energy, so the Huang–Rhys factor is a lower bound. By these energies so much of what the capture frees goes to phonons that it would hardly give light, so its peak and width are only for information. In our tests in GaN, this method's emission peaks were 0.15 to 0.9 eV too low.", "Where La has a partly filled d or f shell, its levels are less sure, since r²SCAN misplaces such a shell. At a charge of −1 the extra electrons spread widely from each of the search's usual starting structures that settled in PBEsol, whose conduction band lies too low. So four distorted starting structures were relaxed again at a k-point where that band lies 0.56 eV higher. The lowest structure that kept those electrons localised was relaxed in r²SCAN at the usual k-point, and kept them there too.", "O₂ is taken as no richer than at 1000 K and 1 bar, and all else is at 0 K. With the Fermi level less than 0.61 eV above the valence-band top its energy is below zero, so it would form until it had pushed the Fermi level back.", "The remaining notes are on the crystal's structure and ground state.", "The crystal's relaxation began in space group P2_1/c with 18 atoms in the primitive cell, and ended within 0.03 Å of the higher symmetry of space group C2/m."]}, "run_times": {"this_property": ["Our DFT code, r²SCAN single point (9 atoms, 48 k-points): 8 s on 4 vCPUs (AMD EPYC).", "Our DFT code, HSE06 single point with band energies (9 atoms, 81 k-points, bands at 5 k-points): 2.6 min on 16 vCPUs (AMD EPYC).", "Our DFT code, r²SCAN single point with band energies (9 atoms, 108 k-points, bands at 4 k-points): 24 s on 4 vCPUs (AMD EPYC).", "Our DFT code, r²SCAN DFPT Γ-point phonons, permittivity and Born charges with their ground state (9 atoms, 81 k-points, 375-point k-mesh for the density and further k-points of its own for the field's response): 1.9 min on 16 vCPUs (AMD EPYC).", "pydefect, finite-size charge corrections, 12 runs: 2 to 4 s each on 4 vCPUs (AMD EPYC), summing to 29 s.", "Its runs, timed or not, include those on the perfect crystal, and any on an element, but not those behind its hull of competing phases."]}}